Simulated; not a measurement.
{"formula": "CuSbTe2", "space_group": "Pnma", "property": "lattice thermal conductivity", "of": {"temperature_K": 600}, "method": {"name": "the phonons' Boltzmann equation with three-phonon, four-phonon and isotope scattering, and wave-like tunnelling between branches, on forces from r²SCAN+rVV10", "program": "The DFT code, phono3py 4.13 and FourPhonon 1.3, with our own scripts for the force constants", "known_error": "In our tests near 300 K, some in PBEsol, crystals that were too anharmonic for this method or had imaginary modes came out at 0.3 to 4 times the measured value."}, "notes": ["The crystal is taken as perfectly ordered, and any mixing of its elements on one kind of site, as in a solid solution, would usually lower the conductivity, and greatly if their masses differ widely.", "An element's sites are numbered in the order in which the structure lists them.", "Wavevectors q are in the reciprocal axes of the conventional cell.", "The values leave out spin–orbit coupling.", "The remaining notes are on the crystal's structure and ground state.", "r²SCAN+rVV10 puts Cu's and Ag's filled d levels too high, so such a compound's gap is typically 0.6 to 1.1 eV too narrow, and can close."], "caution": "Some of these results are doubtful; see the notes after them.", "values": {"conductivity_W_per_m_K": null}, "structure": {"cell": {"a": 6.811, "b": 4.259, "c": 15.766}, "sites": [["Cu", "4c", 0.2373, 0.25, 0.1723], ["Sb", "4c", 0.2788, 0.25, 0.9442], ["Te", "4c", 0.1106, 0.25, 0.3253], ["Te", "4c", 0.3765, 0.25, 0.5979]], "relaxed_in": "r²SCAN+rVV10", "starting_structure": "a calculated one from the Alexandria database"}, "ground_state": {"method": "r²SCAN+rVV10", "program": "dft", "energy_above_hull_meV_per_atom": 22, "magnetic_order": "none"}, "notes_on_the_results": {"notes": ["The conductivity isn't settled, since in displacements as large as thermal motion's at 600 K the cubic forces are 32.4% of the harmonic ones, and we trust force constants of the lattice at rest only up to 30%. Its phonons' widths are on average 6.7% of their frequencies. The fitted force constants give no imaginary phonon.", "The solution itself came to 0.73 W/(m K), as a mean over directions. That and the figures below may be far off, and count as no values. In our tests, crystals that were too anharmonic mostly came out at 0.4 to 0.9 times their measured conductivities, but CuI at 4 times. The force constants were fitted to the forces in 86 randomly displaced supercells, with Born charges found by perturbation theory with r²SCAN.", "By direction, the solution came to 0.68 W/(m K) along a, 1.04 along b and 0.47 along c. The lowest isn't settled, since much of it is tunnelling between modes, which this method overestimates across weakly bound layers or chains.", "The heat capacity is 1.44 MJ/(m³ K). In displacements as large as classical thermal motion's, the cubic forces are 32% of the harmonic ones. The strongest bonds set that figure, which says little of a loosely held atom. Over all the modes, most of which carry little heat, the phonons' widths are on average 6.7% of their frequencies, and would be 4.2% without four-phonon scattering. Four-phonon collisions make 22% of the scattering of those that carry the heat.", "Half of the heat is carried by phonons below 26 cm⁻¹, and nine tenths below 61, in a spectrum that reaches 181. Half is carried by free paths of over 15 nm, in modes that hold 0.70% of the heat capacity. Half is carried by phonons that are faster than 1.5 km/s, and half by those that live longer than 10 ps. These medians follow whichever modes still carry the heat, so more scattering can raise them.", "By frequency, in steps of 10 cm⁻¹ from zero, the shares of the heat are 8, 30, 20, 16, 9, 7, 3, 2, 1 and 1%, with 5% above 100. By branch, counted from the lowest at each wavevector, the first 6 carry 24, 24, 12, 5, 3 and 3%, and the other 42 together 29%.", "These are the 8 modes with the largest shares of the heat on this mesh of 405 wavevectors, each with its number of equivalent wavevectors, its frequency, speed and lifetime, and their joint share: branch 1 at q = (0, 1/15, 0), ×2, 10 cm⁻¹, 1.8 km/s, 100 ps, 4.0%; branch 3 at q = (0, 1/15, 0), ×2, 18 cm⁻¹, 3.3 km/s, 29 ps, 3.7%; branch 2 at q = (1/9, 1/15, 0), ×4, 16 cm⁻¹, 2.0 km/s, 42 ps, 3.6%; branch 2 at q = (0, 1/15, 1/3), ×4, 15 cm⁻¹, 1.7 km/s, 31 ps, 2.4%; branch 1 at q = (0, 1/15, 1/3), ×4, 15 cm⁻¹, 1.6 km/s, 36 ps, 2.4%; branch 2 at q = (1/9, 0, 1/3), ×4, 16 cm⁻¹, 1.8 km/s, 28 ps, 2.3%; branch 1 at q = (1/9, 1/15, 1/3), ×8, 17 cm⁻¹, 1.5 km/s, 22 ps, 2.3%; branch 2 at q = (1/9, 1/15, 1/3), ×8, 19 cm⁻¹, 1.7 km/s, 17 ps, 2.2%. The modes nearest Γ also stand for the longer waves that the mesh misses, so their shares, and those of the lowest frequencies, depend on the mesh. The four-phonon rates are sampled at random, so the lifetime and share of a mode that is scattered mostly that way can be far off.", "It would be 29% higher without four-phonon scattering, the same with one isotope of each element, and 1% lower by relaxation times, which treat every collision as resisting the flow. Tunnelling between modes gives 18% of it, or 0.13 W/(m K), which is left out of the shares of the heat above. Our own correction for the longest sound waves, which phono3py's mesh samples poorly, gives 12% of the conductivity. In grains of 100 nm, whose walls scatter every phonon, it is 0.59 W/(m K), or 81% as much. That includes 0.13 W/(m K) of tunnelling, which was calculated again with the walls' scattering added to the modes' widths. Of the heat in those grains, tunnelling aside, half is carried below 31 cm⁻¹ and nine tenths below 71, and the lowest three branches carry 51%. Tunnelling isn't calculated again for the mean values without four-phonon scattering and with one isotope of each element, but is held at 0.13 W/(m K).", "By the fitted force constants, the lowest optical mode at Γ is 21 cm⁻¹, moving the atoms mostly along b, with 56% of its kinetic energy on Sb and 41% on Te (34% on Te1); and the lowest mode of the waves that double the cell, at q = (0, 0, 1/2), is 17 cm⁻¹, moving the atoms mostly along b, with 48% of its kinetic energy on Te (32% on Te1 and 16% on Te2) and 44% on Sb. Under 40 cm⁻¹ the fit can be off by tens of cm⁻¹, and can hide a weak instability. A mode can be low because its atoms are heavy, so these shares needn't show which atom is held most loosely.", "At 600 K its phonons are strongly damped. Heat then also shifts their frequencies, which is left out, and can change the value by a third or more.", "A separate calculation of its harmonic spectrum, by frozen waves, found no imaginary mode at its own wavevectors.", "The remaining notes are on the crystal's structure and ground state.", "Learned potentials relaxed some other structures of this formula and put them higher, and DFT didn't calculate them, so one may still be lower."]}, "run_times": {"this_property": ["Drawing of randomly displaced supercells: 2 s on 4 vCPUs (AMD EPYC).", "r²SCAN+rVV10 single point, 90 runs: from 6 s (48 atoms, 4 k-points) to 86 s (80 atoms, 4 k-points) on 16 vCPUs, summing to 46 min.", "r²SCAN DFPT permittivity and Born charges with their ground state (16 atoms, 84 k-points, 504-point k-mesh for the density and further k-points of its own for the field's response): 8.9 min on 16 vCPUs (Intel Xeon).", "phono3py and FourPhonon, phonon Boltzmann transport with three-phonon scattering and randomly sampled four-phonon processes, after a fit of force constants to given forces (16 atoms, 405 three-phonon q-points): 2.9 min on 16 vCPUs (AMD EPYC).", "Together these used 15 vCPU-hours."]}}